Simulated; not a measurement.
{"property": "capture of carriers at a defect's level", "host": "rutile GeO₂", "formula": "GeO2", "space_group": "P4_2/mnm", "defect": "Cu on a site of Ge", "symbol": "Cu_Ge", "level": "(0/-1)", "series": ["Capture at the levels of Cu_Ge in rutile GeO₂", "Capture at the (0/-1) level of Cu_Ge in rutile GeO₂, alone and with a neighbouring defect", "Capture at the (0/-1) level of defects on a site of Ge in rutile GeO₂", "Capture at the (0/-1) level of Cu on a cation's site, in several hosts"], "method": "Every value is calculated by DFT, and not measured, in our plane-wave PAW DFT code. Each is under its method's name: the screened hybrid HSE06; DD-r²SCAN, which is r²SCAN with a share of 1/ε∞ = 0.249 of unscreened exact exchange; the middle-range hybrid HISS; or plain r²SCAN, whose gap is too narrow. The cell has 144 sites, on r²SCAN's lattice, with one mean-value k-point and smooth cutoffs centred on 510 eV (HSE06 and HISS) and 540 eV (DD-r²SCAN and r²SCAN). Each charge's start came from a search of many sites, shapes and spins in r²SCAN and HSE06. HSE06 relaxed those starts. To find two states that a downhill path joins, one charge's structure is then given the other charge and relaxed. Each method relaxed both states at those spins, and followed each along the line through the minima, with closed shells kept unpolarised. Lower electronic states were searched for at both minima's structures, and not at the other points. The points take a looser SCF tolerance than the default, which moved a test's energy by under 0.2 meV. Where the carrier leaves its orbital on the defect, the difference of the two curves is extended as a straight line. Levels have Kumagai and Oba's correction (Phys. Rev. B 89, 195205), and count from that method's own band edges. The ions beyond the cell are added, as a second vibration that a point charge displaces, to the relaxation energies, Huang–Rhys factors, light, barriers and cross-sections. Cross-sections follow Alkauskas, Yan and Van de Walle (Phys. Rev. B 90, 075202), on each method's anharmonic curves. All take HSE06's electron–phonon coupling with the bands within 26 meV of the edge, uncorrected for the cell's charge, and a point charge's Sommerfeld factor at HSE06's harmonic mean mass. That analysis is by our own code. There is no spin–orbit coupling, dispersion term, vibrational entropy or narrowing of the gap by vibrations.", "lab_check": {"result": "This kind missed most of the marks that were set before it was compared with measurements. Only its levels passed. The figures are HSE06's, mostly for Si, Ge and GaN, and no gate oxide or silicon nitride was checked.", "levels": "Passed in HSE06 and DD-r²SCAN, and missed in the other two. 55 of 57 were found, and missed by 0.13 eV on average (10% of the gap), and by up to 0.67. DD-r²SCAN's missed by 0.13, HISS's by 0.18 and r²SCAN's by 0.28. Differences within a host missed by 0.14 eV, which is 90% of their mean size, though those over 0.2 eV had the right sign in 93% of pairs. The only three in oxides (Ga₂O₃ and ZnO) were all about 0.4 eV too shallow (34 to 71% of their depth). HSE06's gaps of GaN and AlN are 8% too narrow, and the other hybrids' 5 to 16% too wide. Oxides' gaps may be further off.", "relaxation_energies": "Missed. 20 were too large by 0.17 eV on average (53% of the measured mean), as an offset and not a factor, and the other hybrids' were larger still. In GaN about 0.07 eV of that comes from how the measured ones are defined. Changes within a host were good to 28%, and those over 0.1 eV had the right sign in 96% of pairs. Ten phonon energies were 37% too low, largely as they leave out the ions beyond the cell.", "light": "Missed. All 16 energies were too low, by 0.45 eV on average (17%; DD-r²SCAN's missed by 12% and HISS's by 11%) and by up to 1.3 in ZnO, though changes over 0.2 eV within a host all had the right sign. Ten widths in GaN were within 11% on average, but their order was unreliable.", "cross_sections": "Missed badly. 30 of 44 got a value. The 16 that release under three times their relaxation energy were off by a median factor of 10, and by up to 10⁵. The other 14 were off by a median factor of about 6,000, and by up to 10¹⁰ or more, nearly all too low, as were all 7 at attractive centres.", "barriers": "Missed. The cross-sections' own had a value for only 11, which missed by 0.02 eV on average, or as much as their size. Of the 16 classical barriers on the curves, 8 were under 0.1 eV, and the rest were 0.12 to 2.3 eV. So a high barrier or a small cross-section here doesn't show that the real capture is slow."}, "known_error": "A random sample, of 69 levels of 25 defects, was repeated in HSE06 in a cell about twice as large, at one k-point. In gaps over 2 eV the levels moved by 0.3% of the gap on average, the relaxation energies by 1.5% of their mean and the barriers by 5% of theirs. In narrower gaps those were 1.3%, 7% and 27%, the last mostly in a few cases. Cross-sections typically moved under twofold, but at worst by over 10⁵ (in Ge). By the later, fuller set of those repeats, about one in nine distances between the minima, and one in seven Huang–Rhys factors, moved by 10% or more. Searching 26 crossings in all coordinates changed their barriers by about 20% of their mean, and lowered 5 by over 0.1 eV. In a small cell, VASP's HSE06 repeated 172 sums of the two relaxation energies to 0.3% of their mean in the wider gaps, and to 0.5% in the narrower. In one more it ended in another electronic state, and was 55% higher. A barrier that rests on an extended curve is rough. Searching 47 defects again, with three times the random moves, found a state that was over 0.1 eV lower at 5 of their 154 stable charges (3%), all in oxides.", "definitions": "Q is the mass-weighted distance along the straight line from the higher charge's minimum (x = 0) to the lower's (x = 1). A charge's relaxation energy is its energy at the other's structure above its own minimum. Its phonon energy is from the cell's curvature along Q about that minimum, and its Huang–Rhys factor counts the phonons in its relaxation. A barrier on the curves is the least classical energy at which the two states meet, with the carrier at its band's edge. Tunnelling or a crossing off the line can make a real activation energy far lower, and a repulsive centre's field adds to it. Marcus's is (released − λ)²/4λ, for the mean relaxation energy λ, where the two are within twofold. A capture is inverted if it releases more than the final charge's relaxation energy. Light's energies are vertical ones, between the level and that band's edge. They're given where they lie in the gap and both charges keep the carrier on the defect, and don't show that it glows. A width is at half height, for a Gaussian. It takes one vibration along the line for all those in the cell, and so is narrower than they would give wherever soft and stiff ones both take part. A cross-section is for direct capture by many phonons alone, into one final structure, and is the coefficient over √(3kT/m), with the density-of-states mass. It leaves out capture through excited or hydrogen-like states, other vibrations, Auger capture and light, so a real one can be far larger. The carrier is taken to be in its band, though many oxides trap holes by themselves. A host's atom between the sites, with an empty site beside it, has sometimes just swung aside by about 1 Å, with its bonds whole. A small v is a vacancy.", "notes_with_values_in_HSE06_unless_they_name_another_method": ["Some of these results are doubtful; see the notes after them."], "band_gap_eV": {"HSE06": 3.77, "DD-r²SCAN": 5.0, "HISS": 5.04, "r²SCAN": 2.5}, "level_above_valence_band_eV": {"HSE06": 0.35, "DD-r²SCAN": 1.02, "HISS": 0.97}, "distance_between_the_minima_u½Å": {"HSE06": 2.1, "DD-r²SCAN": 2.28, "HISS": 2.36}, "longest_move_of_an_atom_Å": {"HSE06": 0.17, "DD-r²SCAN": 0.19, "HISS": 0.19}, "part_of_each_relaxation_energy_from_ions_beyond_the_cell_eV": 0.32, "states": [{"charge": 0, "net_spin_μB": 3, "structure_in_HSE06": "One Cu lies on a 6-fold site of Ge, with 6 O at 1.90 to 1.98 Å.", "relaxation_is_a_rough_one_from_an_extended_curve_in": "HSE06 and DD-r²SCAN", "relaxation_energy_eV": {"HSE06": 0.93, "DD-r²SCAN": 1.17, "HISS": 1.28}, "phonon_energy_meV": {"HSE06": 36, "DD-r²SCAN": 38, "HISS": 38}, "Huang_Rhys_factor": {"HSE06": 20.0, "DD-r²SCAN": 26.0, "HISS": 29.0}}, {"charge": -1, "net_spin_μB": 2, "relaxation_energy_eV": {"HSE06": 1.13, "DD-r²SCAN": 1.27, "HISS": 1.3}, "phonon_energy_meV": {"HSE06": 42, "DD-r²SCAN": 42, "HISS": 42}, "Huang_Rhys_factor": {"HSE06": 23.0, "DD-r²SCAN": 26.0, "HISS": 27.0}}], "electron_capture": {"reaction": "Cu_Ge(0) + e⁻ → Cu_Ge(-1)", "centre": "neutral", "energy_released_eV": {"HSE06": 3.42, "DD-r²SCAN": 3.98, "HISS": 4.07}, "Marcus's_barrier_eV": {"HSE06": 1.39, "DD-r²SCAN": 1.57, "HISS": 1.5}, "emitted_light_eV": {"HSE06": 2.29, "DD-r²SCAN": 2.71, "HISS": 2.77}, "its_width_at_0_K_eV": {"HSE06": 0.58, "DD-r²SCAN": 0.59, "HISS": 0.59}, "doubts_on_the_cross_section": "In HSE06 the capture releases over three times its relaxation energy, where one vibration gives far too little, and other routes usually take over. The coupling along the line is very weak, as it is where symmetry forbids it, so other vibrations, or a band just past the edge, may carry the capture.", "direct_multiphonon_cross_section_at_300_K_cm²": {"HSE06": "under 1e-24", "DD-r²SCAN": "under 1e-24", "HISS": "under 1e-24"}, "in_HSE06": {"coupling_eV_per_u½Å": 0.0, "coupling_taken_at": "Cu_Ge(0)", "Sommerfeld_factor_at_300_K": 1.0}}, "hole_capture": {"reaction": "Cu_Ge(-1) + h⁺ → Cu_Ge(0)", "centre": "attractive", "energy_released_eV": {"HSE06": 0.35, "DD-r²SCAN": 1.02, "HISS": 0.97}, "barrier_rests_on_an_extended_curve_in": "HSE06, DD-r²SCAN and HISS", "barrier_on_the_curves_eV": {"DD-r²SCAN": 0.01, "HISS": 0.02}, "Marcus's_barrier_eV": {"HSE06": 0.11, "DD-r²SCAN": 0.01, "HISS": 0.02}, "absorbed_light_that_frees_the_carrier_eV": {"HSE06": 1.48, "DD-r²SCAN": 2.29, "HISS": 2.27}, "doubts_on_the_cross_section": "A value over 3.3e-14 cm² passes what s-wave scattering allows at 300 K, so it only shows that the capture is very fast.", "direct_multiphonon_cross_section_at_300_K_cm²": {"HSE06": 6.1e-14, "DD-r²SCAN": 1.8e-12, "HISS": 9.3e-13}, "its_range_among_the_hybrids_in_decades": 1.5, "in_HSE06": {"coupling_eV_per_u½Å": 0.13, "coupling_taken_at": "Cu_Ge(0)", "Sommerfeld_factor_at_300_K": 14.0, "coefficient_at_300_K_cm³_per_s": 6.3e-07, "cross_section_cm²": {"150 K": 5.4e-14, "450 K": 7.4e-14}, "its_activation_energy_near_300_K_eV": 0.01}}, "agreement_between_methods": {"the_level_lies": {"in the gap's lower half": "HSE06, DD-r²SCAN and HISS"}, "the_lower_barrier_on_the_curves_is": {"the hole's": "HSE06, DD-r²SCAN and HISS"}, "the_electron's_capture_is": {"inverted": "HSE06, DD-r²SCAN and HISS"}, "the_hole's_capture_is": {"not inverted": "HSE06, DD-r²SCAN and HISS"}, "range_of_λ_among_the_hybrids_as_percent_of_its_mean": 22}, "atoms_in_HSE06": {"orbital_that_takes_the_carrier": "By Löwdin's projections at x = 0.5 and one k-point, which can make like atoms differ, it has 61% on O6 (mostly p), and 5% on the half of the atoms that is furthest from the defect.", "bonds_and_near_distances_that_change_most_Å_from_0_to_-1": ["Ge2–O6 2.022 → 1.858", "O6–Ge1 1.976 → 1.836", "Ge2–O8 1.820 → 1.938", "O7–Ge1 1.822 → 1.892", "O6–Cu1 1.981 → 1.936", "O1–Cu1 1.898 → 1.936"], "columns": "atom | place at x = 0, in Å from the defect's middle | move to x = 1, in Å | moments at x = 0 and 1, in μB | Bader charges likewise", "nearest_atoms": ["Cu1 | 0.00 0.00 0.00 | 0.03 -0.03 0.03 | 1.15 1.16 | 1.61 1.62", "O1 | -0.85 0.85 -1.47 | 0.00 0.00 0.01 | 0.16 0.13 | -1.23 -1.25", "O2 | 0.90 -0.90 -1.46 | 0.01 -0.01 0.00 | 0.14 0.13 | -1.24 -1.25", "O3 | -0.84 0.84 1.53 | 0.00 0.00 0.00 | 0.12 0.13 | -1.25 -1.25", "O4 | -1.34 -1.41 0.04 | -0.01 0.00 -0.01 | 0.12 0.10 | -1.24 -1.25", "O5 | 1.41 1.34 0.04 | 0.00 0.01 -0.01 | 0.12 0.10 | -1.24 -1.25", "O6 | 0.90 -0.90 1.51 | 0.00 0.00 0.01 | 0.87 0.13 | -0.74 -1.25", "Ge1 | -0.05 0.05 2.96 | 0.08 -0.08 -0.07 | 0.01 0.01 | 2.63 2.64", "Ge2 | 2.33 -2.33 1.46 | -0.12 0.12 0.01 | 0.01 0.01 | 2.63 2.63", "O7 | -0.85 0.85 4.39 | 0.03 -0.03 -0.04 | 0.00 0.00 | -1.32 -1.32", "O8 | 3.62 -3.62 1.47 | -0.04 0.04 0.00 | 0.00 0.00 | -1.33 -1.32"]}, "curves_in_HSE06": {"columns": "x | Q in u½Å | the cell's energy in eV above its own minimum, of Cu_Ge(0) | of Cu_Ge(-1). Brackets mark a point that the curve leaves out, as one charge's electrons are changing their state there or before it, and a dash one that wasn't obtained.", "points": ["-1.87 | -3.93 | 2.611 | 5.740", "-1.38 | -2.91 | 1.406 | 4.044", "-0.92 | -1.92 | 0.606 | 2.696", "-0.47 | -0.98 | 0.155 | 1.646", "0.00 | 0.00 | 0.000 | 0.805", "0.25 | 0.53 | 0.041 | 0.466", "0.50 | 1.05 | 0.150 | 0.214", "0.75 | 1.58 | (0.246) | 0.055", "1.00 | 2.10 | (0.264) | 0.000", "1.40 | 2.94 | (0.438) | 0.156", "1.78 | 3.74 | (0.896) | 0.622", "2.14 | 4.50 | (1.682) | 1.425", "2.50 | 5.26 | (2.866) | 2.631"]}, "host_crystal": {"primitive_cell_Å": ["0.0000 0.0000 2.8701", "4.4116 0.0000 0.0000", "0.0000 4.4116 0.0000"], "supercell_matrix": [[3, 0, 2], [-3, 2, 0], [-3, 0, 2]], "nearest_image_Å": 12.3, "means_over_directions_in_r²SCAN": {"optical_permittivity": 4.02, "static_permittivity": 13.1, "mean_longitudinal_optical_phonon_meV": 91}, "masses_of_one_band_and_valley_in_HSE06": {"electron": {"density_of_states": 0.27, "harmonic_mean": 0.27}, "hole": {"density_of_states": 1.3, "harmonic_mean": 1.3}}}, "notes_on_the_results": {"notes_with_values_in_HSE06_unless_they_name_another_method": ["In HISS the carrier changes its orbital on the defect between the minima. The curves keep to one orbital, so barriers beyond that change are less sure.", "In r²SCAN a carrier spread over the cell on relaxing, so there are no values."]}, "run_times": ["HSE06 relaxation and search for lower electronic states in our DFT code, 3 runs (144 atoms): 22 to 34 s each on one H100.", "HSE06 in our DFT code: both charges' relaxations, the points of both curves, and the searches for lower electronic states (144 atoms): 202 s on one H100.", "HSE06 relaxation of the perfect supercell, and band edges in the primitive cell, in our DFT code (144 atoms): 15 s on one H100.", "HSE06 electron–phonon couplings with the band edges in our DFT code (144 atoms): 76 s on one H100.", "DD-r²SCAN in our DFT code: both charges' relaxations, the points of both curves, and the searches for lower electronic states (144 atoms): 244 s on one H100.", "DD-r²SCAN relaxation of the perfect supercell, and band edges in the primitive cell, in our DFT code (144 atoms): 16 s on one H100.", "HISS in our DFT code: both charges' relaxations, the points of both curves, and the searches for lower electronic states (144 atoms): 227 s on one H100.", "HISS relaxation of the perfect supercell, and band edges in the primitive cell, in our DFT code (144 atoms): 26 s on one H100.", "r²SCAN in our DFT code: both charges' relaxations, the points of both curves, and the searches for lower electronic states (144 atoms): 669 s on 32 vCPUs (AMD EPYC 9755).", "r²SCAN relaxation of the perfect supercell, and band edges in the primitive cell, in our DFT code (144 atoms): 33 s on 32 vCPUs (Intel Xeon)."]}